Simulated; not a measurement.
{"formula": "MnSnS4", "space_group": "P2/m", "property": "a calculation that gave no result", "of": {"calculation": "the peeling of one layer"}, "method": {"name": "the peeling of one layer, for the crystal as relaxed in r²SCAN+rVV10", "program": "The DFT code for the ground state"}, "notes": ["Those differ slightly, which adds to the error of any difference between the runs, and can by itself fail a check.", "The remaining notes are on the crystal's structure and ground state.", "Without a U, the gap in r²SCAN+rVV10 of a compound with moments on an open d shell can be several times too narrow.", "r²SCAN+rVV10 can choose the wrong magnetic order, or give one to a crystal that really has none."], "structure": {"cell": {"a": 6.118, "b": 3.535, "c": 5.741, "beta": 90.24}, "sites": [["Mn", "1a", 0, 0, 0], ["Sn", "1e", 0.5, 0.5, 0], ["S", "2m", 0.3141, 0, 0.2472], ["S", "2n", 0.1447, 0.5, 0.7681]], "relaxed_in": "r²SCAN+rVV10", "starting_structure": "a calculated one from the Alexandria database"}, "ground_state": {"method": "r²SCAN+rVV10", "program": "dft", "energy_above_hull_meV_per_atom": 46, "magnetic_order": "antiferromagnetic"}, "notes_on_the_results": {"notes": ["One of the crystal's layers was to be taken out into vacuum, but its magnetic electrons settled in another state than they have in the crystal, so the two energies can't be compared."]}, "run_times": {"this_calculation": ["r²SCAN+rVV10 single point, 2 runs (12 atoms, spin-polarised): 9 s (27 k-points, cell with vacuum) and 11 s (189 k-points) on 16 vCPUs (AMD EPYC).", "r²SCAN+rVV10 single point (12 atoms, 27 k-points, spin-polarised, cell with vacuum): 70 s on 16 vCPUs (AMD EPYC).", "Together these used 24 vCPU-minutes."]}}